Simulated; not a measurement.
{"series": "Core levels of the products of the adsorption of SiMe3(NHSiMe3) on the metals, nitrides and oxides that meet in selective deposition", "what_changes": "the surface", "about": "These values are gathered from the members' own records, and the series may have further members that aren't given here. A pair of members is compared in the methods that have both. The methods disagree on it if two put it in opposite orders, each by more than any stated margin, and it's otherwise too close to tell if one is within that margin. Signs are counted likewise. A percentage is null where the mean size is within the margin. Agreement between methods doesn't show that they're right.", "quantities": [{"quantity": "Si 2p3/2 binding energy from the Fermi level, in eV", "methods_and_checks": ["Plane-wave PAW DFT in VASP 6.6.1, as the difference of total energies with and without a core hole, corrected on a surface for the hole's periodic images. Each functional takes the same structure, which r²SCAN+rVV10 in our DFT code relaxed, mostly from a learned potential's proposal. Each element's binding energies are tied to one measured line, so the functionals' agreement on their size shows little, and it's their changes between members that test them. The runs have a frozen core, and on our test molecules r²SCAN's 2p shifts of Al, Si, P and S were on average 6 to 7% larger than all-electron PySCF's, by up to 0.6 eV, and some metals' were off by as large a share or more. A small shift whose initial- and final-state parts nearly cancel can be off by a larger one. A member with unlike atoms of an element gives the sort that its note names. Unless the quantity names an element, that atom can be of another element from one member to the next, as the one that binds comes first. Outside metals each face has its own zero, its vacuum level, so a change of binding energy between faces includes that of their potentials, and spectra wouldn't show it as it stands. Members can differ in their site and coverage, and their own records have the known errors."], "members": [{"member": "bare Co(0001)", "note": "2p3/2 of Si in C5H16NSi2, bonded to N and 2 C, and to Co of the surface; its sort is unchecked against measurements", "r²SCAN": 99.8, "RPBE": 99.91, "PBEsol": 99.93}, {"member": "bare Ru(0001)", "note": "2p3/2 of Si in C5H16NSi2, bonded to N and 2 C, and to Ru of the surface; its sort is unchecked against measurements", "r²SCAN": 100.12, "RPBE": 100.13, "PBEsol": 100.13}, {"member": "bare W(110)", "note": "2p3/2 of Si in C5H16NSi2, bonded to N and 2 C, and to 2 W of the surface; its sort is unchecked against measurements", "r²SCAN": 100.26, "RPBE": 100.28, "PBEsol": 100.31}], "agreement": {"margin": 0.1, "all methods": {"on_each_member's_sign": {"agree": 3, "disagree": 0}, "on_each_pair's_order": {"agree": 3, "disagree": 0}}, "RPBE against r²SCAN": {"on_each_member's_sign": {"agree": 3, "disagree": 0}, "on_each_pair's_order": {"agree": 3, "disagree": 0}, "mean_difference": 0.0467, "mean_absolute_difference_as_percent_of_the_mean_size": 0.0, "mean_absolute_difference_in_changes_between_members_as_percent_of_their_mean_size": 21.7}, "PBEsol against r²SCAN": {"on_each_member's_sign": {"agree": 3, "disagree": 0}, "on_each_pair's_order": {"agree": 3, "disagree": 0}, "mean_difference": 0.0633, "mean_absolute_difference_as_percent_of_the_mean_size": 0.1, "mean_absolute_difference_in_changes_between_members_as_percent_of_their_mean_size": 26.1}}}, {"quantity": "shift from free SiMe3(NHSiMe3)'s Si bonded to N and 3 C, in eV", "methods_and_checks": ["Plane-wave PAW DFT in VASP 6.6.1, as the difference of total energies with and without a core hole, corrected on a surface for the hole's periodic images. Each functional takes the same structure, which r²SCAN+rVV10 in our DFT code relaxed, mostly from a learned potential's proposal. Each element's binding energies are tied to one measured line, so the functionals' agreement on their size shows little, and it's their changes between members that test them. The runs have a frozen core, and on our test molecules r²SCAN's 2p shifts of Al, Si, P and S were on average 6 to 7% larger than all-electron PySCF's, by up to 0.6 eV, and some metals' were off by as large a share or more. A small shift whose initial- and final-state parts nearly cancel can be off by a larger one. A member with unlike atoms of an element gives the sort that its note names. Unless the quantity names an element, that atom can be of another element from one member to the next, as the one that binds comes first. Outside metals each face has its own zero, its vacuum level, so a change of binding energy between faces includes that of their potentials, and spectra wouldn't show it as it stands. Members can differ in their site and coverage, and their own records have the known errors."], "members": [{"member": "bare Co(0001)", "note": "2p3/2 of Si in C5H16NSi2, bonded to N and 2 C, and to Co of the surface; counted from free SiMe3(NHSiMe3)'s Si bonded to N and 3 C; its sort is unchecked against measurements", "r²SCAN": -1.08, "RPBE": -1.11, "PBEsol": -0.85}, {"member": "bare Ru(0001)", "note": "2p3/2 of Si in C5H16NSi2, bonded to N and 2 C, and to Ru of the surface; counted from free SiMe3(NHSiMe3)'s Si bonded to N and 3 C; its sort is unchecked against measurements", "r²SCAN": -0.73, "RPBE": -0.81, "PBEsol": -0.58}, {"member": "bare W(110)", "note": "2p3/2 of Si in C5H16NSi2, bonded to N and 2 C, and to 2 W of the surface; counted from free SiMe3(NHSiMe3)'s Si bonded to N and 3 C; its sort is unchecked against measurements", "r²SCAN": -0.72, "RPBE": -0.85, "PBEsol": -0.66}], "agreement": {"margin": 0.1, "all methods": {"on_each_member's_sign": {"agree": 3, "disagree": 0}, "on_each_pair's_order": {"agree": 2, "disagree": 0, "too_close_to_tell": 1}}, "RPBE against r²SCAN": {"on_each_member's_sign": {"agree": 3, "disagree": 0}, "on_each_pair's_order": {"agree": 2, "disagree": 0, "too_close_to_tell": 1}, "mean_difference": -0.08, "mean_absolute_difference_as_percent_of_the_mean_size": 9.5, "mean_absolute_difference_in_changes_between_members_as_percent_of_their_mean_size": 27.8}, "PBEsol against r²SCAN": {"on_each_member's_sign": {"agree": 3, "disagree": 0}, "on_each_pair's_order": {"agree": 2, "disagree": 0, "too_close_to_tell": 1}, "mean_difference": 0.147, "mean_absolute_difference_as_percent_of_the_mean_size": 17.4, "mean_absolute_difference_in_changes_between_members_as_percent_of_their_mean_size": 47.2}}}, {"quantity": "N 1s binding energy from the Fermi level, in eV", "methods_and_checks": ["Plane-wave PAW DFT in VASP 6.6.1, as the difference of total energies with and without a core hole, corrected on a surface for the hole's periodic images. Each functional takes the same structure, which r²SCAN+rVV10 in our DFT code relaxed, mostly from a learned potential's proposal. Each element's binding energies are tied to one measured line, so the functionals' agreement on their size shows little, and it's their changes between members that test them. The runs have a frozen core, and on our test molecules r²SCAN's 2p shifts of Al, Si, P and S were on average 6 to 7% larger than all-electron PySCF's, by up to 0.6 eV, and some metals' were off by as large a share or more. A small shift whose initial- and final-state parts nearly cancel can be off by a larger one. A member with unlike atoms of an element gives the sort that its note names. Unless the quantity names an element, that atom can be of another element from one member to the next, as the one that binds comes first. Outside metals each face has its own zero, its vacuum level, so a change of binding energy between faces includes that of their potentials, and spectra wouldn't show it as it stands. Members can differ in their site and coverage, and their own records have the known errors."], "members": [{"member": "bare Co(0001)", "note": "1s of N in C5H16NSi2, bonded to H and 2 Si, and to Co of the surface; its sort is unchecked against measurements", "r²SCAN": 397.76, "RPBE": 397.85, "PBEsol": 397.92}, {"member": "bare Ru(0001)", "note": "1s of N in C5H16NSi2, bonded to H and 2 Si, and to Ru of the surface; its sort is unchecked against measurements", "r²SCAN": 397.95, "RPBE": 397.96, "PBEsol": 398.03}, {"member": "bare W(110)", "note": "1s of N in C5H16NSi2, bonded to H and 2 Si, and to W of the surface; its sort is unchecked against measurements", "r²SCAN": 398.26, "RPBE": 398.28, "PBEsol": 398.36}], "agreement": {"margin": 0.1, "all methods": {"on_each_member's_sign": {"agree": 3, "disagree": 0}, "on_each_pair's_order": {"agree": 3, "disagree": 0}}, "RPBE against r²SCAN": {"on_each_member's_sign": {"agree": 3, "disagree": 0}, "on_each_pair's_order": {"agree": 3, "disagree": 0}, "mean_difference": 0.04, "mean_absolute_difference_as_percent_of_the_mean_size": 0.0, "mean_absolute_difference_in_changes_between_members_as_percent_of_their_mean_size": 16.0}, "PBEsol against r²SCAN": {"on_each_member's_sign": {"agree": 3, "disagree": 0}, "on_each_pair's_order": {"agree": 3, "disagree": 0}, "mean_difference": 0.113, "mean_absolute_difference_as_percent_of_the_mean_size": 0.0, "mean_absolute_difference_in_changes_between_members_as_percent_of_their_mean_size": 16.0}}}, {"quantity": "shift from free SiMe3(NHSiMe3)'s N bonded to H and 2 Si, in eV", "methods_and_checks": ["Plane-wave PAW DFT in VASP 6.6.1, as the difference of total energies with and without a core hole, corrected on a surface for the hole's periodic images. Each functional takes the same structure, which r²SCAN+rVV10 in our DFT code relaxed, mostly from a learned potential's proposal. Each element's binding energies are tied to one measured line, so the functionals' agreement on their size shows little, and it's their changes between members that test them. The runs have a frozen core, and on our test molecules r²SCAN's 2p shifts of Al, Si, P and S were on average 6 to 7% larger than all-electron PySCF's, by up to 0.6 eV, and some metals' were off by as large a share or more. A small shift whose initial- and final-state parts nearly cancel can be off by a larger one. A member with unlike atoms of an element gives the sort that its note names. Unless the quantity names an element, that atom can be of another element from one member to the next, as the one that binds comes first. Outside metals each face has its own zero, its vacuum level, so a change of binding energy between faces includes that of their potentials, and spectra wouldn't show it as it stands. Members can differ in their site and coverage, and their own records have the known errors."], "members": [{"member": "bare Co(0001)", "note": "1s of N in C5H16NSi2, bonded to H and 2 Si, and to Co of the surface; counted from free SiMe3(NHSiMe3)'s N bonded to H and 2 Si; its sort is unchecked against measurements", "r²SCAN": -0.34, "RPBE": -0.39, "PBEsol": -0.17}, {"member": "bare Ru(0001)", "note": "1s of N in C5H16NSi2, bonded to H and 2 Si, and to Ru of the surface; counted from free SiMe3(NHSiMe3)'s N bonded to H and 2 Si; its sort is unchecked against measurements", "r²SCAN": -0.11, "RPBE": -0.2, "PBEsol": 0.01}, {"member": "bare W(110)", "note": "1s of N in C5H16NSi2, bonded to H and 2 Si, and to W of the surface; counted from free SiMe3(NHSiMe3)'s N bonded to H and 2 Si; its sort is unchecked against measurements", "r²SCAN": 0.06, "RPBE": -0.07, "PBEsol": 0.09}], "agreement": {"margin": 0.1, "all methods": {"on_each_member's_sign": {"agree": 1, "disagree": 0, "too_close_to_tell": 2}, "on_each_pair's_order": {"agree": 2, "disagree": 0, "too_close_to_tell": 1}}, "RPBE against r²SCAN": {"on_each_member's_sign": {"agree": 2, "disagree": 0, "too_close_to_tell": 1}, "on_each_pair's_order": {"agree": 3, "disagree": 0}, "mean_difference": -0.09, "mean_absolute_difference_as_percent_of_the_mean_size": 52.9, "mean_absolute_difference_in_changes_between_members_as_percent_of_their_mean_size": 20.0}, "PBEsol against r²SCAN": {"on_each_member's_sign": {"agree": 1, "disagree": 0, "too_close_to_tell": 2}, "on_each_pair's_order": {"agree": 2, "disagree": 0, "too_close_to_tell": 1}, "mean_difference": 0.107, "mean_absolute_difference_as_percent_of_the_mean_size": 62.7, "mean_absolute_difference_in_changes_between_members_as_percent_of_their_mean_size": 35.0}}}, {"quantity": "C 1s binding energy from the Fermi level, in eV", "methods_and_checks": ["Plane-wave PAW DFT in VASP 6.6.1, as the difference of total energies with and without a core hole, corrected on a surface for the hole's periodic images. Each functional takes the same structure, which r²SCAN+rVV10 in our DFT code relaxed, mostly from a learned potential's proposal. Each element's binding energies are tied to one measured line, so the functionals' agreement on their size shows little, and it's their changes between members that test them. The runs have a frozen core, and on our test molecules r²SCAN's 2p shifts of Al, Si, P and S were on average 6 to 7% larger than all-electron PySCF's, by up to 0.6 eV, and some metals' were off by as large a share or more. A small shift whose initial- and final-state parts nearly cancel can be off by a larger one. A member with unlike atoms of an element gives the sort that its note names. Unless the quantity names an element, that atom can be of another element from one member to the next, as the one that binds comes first. Outside metals each face has its own zero, its vacuum level, so a change of binding energy between faces includes that of their potentials, and spectra wouldn't show it as it stands. Members can differ in their site and coverage, and their own records have the known errors."], "members": [{"member": "bare Co(0001)", "note": "1s of C in CH3, bonded to 3 H, and to 3 Co of the surface; its sort is unchecked against measurements", "r²SCAN": 283.76, "RPBE": 283.93, "PBEsol": 283.97}, {"member": "bare Ru(0001)", "note": "1s of C in CH3, bonded to 3 H, and to 3 Ru of the surface; its sort is unchecked against measurements", "r²SCAN": 284.54, "RPBE": 284.58, "PBEsol": 284.65}, {"member": "bare W(110)", "note": "1s of C in CH3, bonded to 3 H, and to 3 W of the surface; its sort is unchecked against measurements", "r²SCAN": 284.41, "RPBE": 284.47, "PBEsol": 284.53}], "agreement": {"margin": 0.1, "all methods": {"on_each_member's_sign": {"agree": 3, "disagree": 0}, "on_each_pair's_order": {"agree": 3, "disagree": 0}}, "RPBE against r²SCAN": {"on_each_member's_sign": {"agree": 3, "disagree": 0}, "on_each_pair's_order": {"agree": 3, "disagree": 0}, "mean_difference": 0.09, "mean_absolute_difference_as_percent_of_the_mean_size": 0.0, "mean_absolute_difference_in_changes_between_members_as_percent_of_their_mean_size": 16.7}, "PBEsol against r²SCAN": {"on_each_member's_sign": {"agree": 3, "disagree": 0}, "on_each_pair's_order": {"agree": 3, "disagree": 0}, "mean_difference": 0.147, "mean_absolute_difference_as_percent_of_the_mean_size": 0.1, "mean_absolute_difference_in_changes_between_members_as_percent_of_their_mean_size": 12.8}}}, {"quantity": "shift from free SiMe3(NHSiMe3)'s C bonded to 3 H and Si, in eV", "methods_and_checks": ["Plane-wave PAW DFT in VASP 6.6.1, as the difference of total energies with and without a core hole, corrected on a surface for the hole's periodic images. Each functional takes the same structure, which r²SCAN+rVV10 in our DFT code relaxed, mostly from a learned potential's proposal. Each element's binding energies are tied to one measured line, so the functionals' agreement on their size shows little, and it's their changes between members that test them. The runs have a frozen core, and on our test molecules r²SCAN's 2p shifts of Al, Si, P and S were on average 6 to 7% larger than all-electron PySCF's, by up to 0.6 eV, and some metals' were off by as large a share or more. A small shift whose initial- and final-state parts nearly cancel can be off by a larger one. A member with unlike atoms of an element gives the sort that its note names. Unless the quantity names an element, that atom can be of another element from one member to the next, as the one that binds comes first. Outside metals each face has its own zero, its vacuum level, so a change of binding energy between faces includes that of their potentials, and spectra wouldn't show it as it stands. Members can differ in their site and coverage, and their own records have the known errors."], "members": [{"member": "bare Co(0001)", "note": "1s of C in CH3, bonded to 3 H, and to 3 Co of the surface; counted from free SiMe3(NHSiMe3)'s C bonded to 3 H and Si; its sort is unchecked against measurements", "r²SCAN": -0.82, "RPBE": -0.85, "PBEsol": -0.56}, {"member": "bare Ru(0001)", "note": "1s of C in CH3, bonded to 3 H, and to 3 Ru of the surface; counted from free SiMe3(NHSiMe3)'s C bonded to 3 H and Si; its sort is unchecked against measurements", "r²SCAN": 0.0, "RPBE": -0.1, "PBEsol": 0.19}, {"member": "bare W(110)", "note": "1s of C in CH3, bonded to 3 H, and to 3 W of the surface; counted from free SiMe3(NHSiMe3)'s C bonded to 3 H and Si; its sort is unchecked against measurements", "r²SCAN": -0.27, "RPBE": -0.41, "PBEsol": -0.19}], "agreement": {"margin": 0.1, "all methods": {"on_each_member's_sign": {"agree": 2, "disagree": 0, "too_close_to_tell": 1}, "on_each_pair's_order": {"agree": 3, "disagree": 0}}, "RPBE against r²SCAN": {"on_each_member's_sign": {"agree": 2, "disagree": 0, "too_close_to_tell": 1}, "on_each_pair's_order": {"agree": 3, "disagree": 0}, "mean_difference": -0.09, "mean_absolute_difference_as_percent_of_the_mean_size": 24.8, "mean_absolute_difference_in_changes_between_members_as_percent_of_their_mean_size": 13.4}, "PBEsol against r²SCAN": {"on_each_member's_sign": {"agree": 2, "disagree": 0, "too_close_to_tell": 1}, "on_each_pair's_order": {"agree": 3, "disagree": 0}, "mean_difference": 0.177, "mean_absolute_difference_as_percent_of_the_mean_size": 48.6, "mean_absolute_difference_in_changes_between_members_as_percent_of_their_mean_size": 22.0}}}, {"quantity": "shift from the substrate's own line, of a surface atom that the species has changed, in eV", "methods_and_checks": ["Plane-wave PAW DFT in VASP 6.6.1, as the difference of total energies with and without a core hole, corrected on a surface for the hole's periodic images. Each functional takes the same structure, which r²SCAN+rVV10 in our DFT code relaxed, mostly from a learned potential's proposal. Each element's binding energies are tied to one measured line, so the functionals' agreement on their size shows little, and it's their changes between members that test them. The runs have a frozen core, and on our test molecules r²SCAN's 2p shifts of Al, Si, P and S were on average 6 to 7% larger than all-electron PySCF's, by up to 0.6 eV, and some metals' were off by as large a share or more. A small shift whose initial- and final-state parts nearly cancel can be off by a larger one. A member with unlike atoms of an element gives the sort that its note names. Unless the quantity names an element, that atom can be of another element from one member to the next, as the one that binds comes first. Outside metals each face has its own zero, its vacuum level, so a change of binding energy between faces includes that of their potentials, and spectra wouldn't show it as it stands. Members can differ in their site and coverage, and their own records have the known errors."], "members": [{"member": "bare Co(0001)", "note": "2p3/2 of surface Co bonded to 9 Co, and to N of the species; its own record has a doubt; its sort is unchecked against measurements", "r²SCAN": -0.12, "RPBE": -0.13, "PBEsol": -0.13}, {"member": "bare Ru(0001)", "note": "3d5/2 of surface Ru bonded to 9 Ru, and to C and Si of the species; its sort is unchecked against measurements", "r²SCAN": -0.23, "RPBE": -0.23, "PBEsol": -0.23}, {"member": "bare W(110)", "note": "4f7/2 of surface W bonded to 10 W, and to C of the species; its sort is unchecked against measurements", "r²SCAN": -0.23, "RPBE": -0.22, "PBEsol": -0.21}], "agreement": {"margin": 0.1, "all methods": {"on_each_member's_sign": {"agree": 3, "disagree": 0}, "on_each_pair's_order": {"agree": 0, "disagree": 0, "too_close_to_tell": 3}}, "RPBE against r²SCAN": {"on_each_member's_sign": {"agree": 3, "disagree": 0}, "on_each_pair's_order": {"agree": 0, "disagree": 0, "too_close_to_tell": 3}, "mean_difference": 0.0, "mean_absolute_difference_as_percent_of_the_mean_size": 3.4, "mean_absolute_difference_in_changes_between_members_as_percent_of_their_mean_size": null}, "PBEsol against r²SCAN": {"on_each_member's_sign": {"agree": 3, "disagree": 0}, "on_each_pair's_order": {"agree": 0, "disagree": 0, "too_close_to_tell": 3}, "mean_difference": 0.00333, "mean_absolute_difference_as_percent_of_the_mean_size": 5.2, "mean_absolute_difference_in_changes_between_members_as_percent_of_their_mean_size": null}}}]}